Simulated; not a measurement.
{"formula": "Ba4P2O", "space_group": "Cmce", "property": "Seebeck coefficient against doping and temperature", "of": {"carriers": "holes"}, "method": {"name": "Boltzmann equation at a constant relaxation time, on HSE06's bands with spin–orbit coupling, as our own script fitted them to its levels and r²SCAN's", "program": "The DFT code and BoltzTraP2 26.3.1", "known_error": "In our only tests with gaps over 1 eV in r²SCAN, on three oxides and TiCoSb, whose gaps reach 2.2 eV, it fell short of all 14 measured coefficients, typically by a third. Our checks add no k-points between the lines that a note describes, so a value can occasionally be off by several times what they show, above all where many bands cross near an edge, as in a supercell."}, "notes": ["Each mass is that of one parabolic band with as many holes and the same conductivity or Seebeck coefficient.", "The values without an axis are for grains of all orientations side by side.", "While one sign of carrier conducts, the coefficient depends on how the relaxation time changes with energy, and not on its length. The second set of values has scattering in proportion to the density of states, which in doped crystals missed measurements by more, nearly always falling short, and sometimes had the wrong sign.", "The highest power factor is sought among the dopings of 10¹⁷ to 10²¹ per cm³ that give the coefficient the carriers' own sign, and leave the Fermi level within 0.5 eV of the gap.", "Doping only moves the Fermi level in the static crystal's bands, which is crude at 10²¹ per cm³. Phonon drag and polarons are left out, and whether the crystal can be so doped or so heated isn't calculated.", "The remaining notes are on the crystal's structure and ground state.", "The gap in r²SCAN+rVV10 is typically 20 to 30% too narrow, by our tests."], "structure": {"cell": {"a": 7.13, "b": 16.552, "c": 7.447}, "sites": [["Ba", "8e", 0.25, 0.0178, 0.25], ["Ba", "8f", 0, 0.1763, 0.9414], ["P", "8f", 0, 0.1351, 0.5214], ["O", "4a", 0, 0, 0]], "relaxed_in": "r²SCAN+rVV10", "starting_structure": "a calculated one from the Materials Project"}, "values": {"net_doping_per_cm3": [1e+18, 1e+19, 1e+20, 1e+21], "seebeck_coefficient_microvolt_per_K": {"300 K": [564, 371, 201, 79], "600 K": [696, 499, 306, 136], "900 K": [754, 556, 360, 173]}, "seebeck_coefficient_with_scattering_by_density_of_states_microvolt_per_K": {"300 K": [427, 234, 73, 21], "600 K": [575, 378, 189, 59], "900 K": [653, 458, 264, 98]}, "seebeck_coefficient_by_axis_microvolt_per_K": {"a": {"300 K": [565, 372, 205, 88], "600 K": [704, 506, 313, 143], "900 K": [764, 566, 370, 184]}, "b": {"300 K": [620, 425, 240, 94], "600 K": [722, 524, 328, 143], "900 K": [762, 564, 366, 170]}, "c": {"300 K": [543, 350, 182, 59], "600 K": [675, 478, 285, 122], "900 K": [740, 542, 346, 165]}}, "conductivity_over_relaxation_time_1e18_per_ohm_m_s": {"300 K": [0.034, 0.34, 2.9, 17], "600 K": [0.02, 0.2, 1.9, 15], "900 K": [0.015, 0.15, 1.4, 12]}, "conductivity_over_relaxation_time_by_axis_1e18_per_ohm_m_s": {"a": {"300 K": [0.034, 0.33, 2.9, 18], "600 K": [0.021, 0.21, 2.0, 16], "900 K": [0.016, 0.16, 1.5, 13]}, "b": {"300 K": [0.018, 0.18, 1.8, 15], "600 K": [0.015, 0.15, 1.4, 13], "900 K": [0.012, 0.12, 1.1, 10]}, "c": {"300 K": [0.051, 0.49, 4.1, 19], "600 K": [0.025, 0.25, 2.3, 16], "900 K": [0.017, 0.17, 1.6, 13]}}, "undoped_seebeck_coefficient_microvolt_per_K": {"900 K": -509}, "undoped_seebeck_coefficient_with_scattering_by_density_of_states_microvolt_per_K": {"900 K": -863}, "undoped_seebeck_coefficient_by_axis_microvolt_per_K": {"a": {"900 K": -571}, "b": {"900 K": -122}, "c": {"900 K": -577}}, "undoped_conductivity_over_relaxation_time_1e18_per_ohm_m_s": {"900 K": 0.00045}, "undoped_conductivity_over_relaxation_time_by_axis_1e18_per_ohm_m_s": {"a": {"900 K": 0.00056}, "b": {"900 K": 0.00019}, "c": {"900 K": 0.00059}}, "undoped_carriers_of_each_sign_per_cm3": {"900 K": 6800000000000000.0}, "fermi_level_below_the_valence_band_top_eV": {"300 K": [-0.09, -0.03, 0.04, 0.14], "600 K": [-0.28, -0.16, -0.03, 0.11], "900 K": [-0.49, -0.31, -0.13, 0.07]}, "conductivity_mass_in_electron_masses": {"300 K": [0.82, 0.84, 0.96, 1.6], "600 K": [1.4, 1.4, 1.5, 1.9], "900 K": [1.9, 1.9, 2.0, 2.3]}, "seebeck_mass_in_electron_masses": {"300 K": [1.7, 1.8, 2.1, 2.7], "600 K": [2.4, 2.4, 2.5, 2.6], "900 K": [2.5, 2.5, 2.5, 2.5]}, "highest_power_factor_over_relaxation_time_1e10_W_per_m_K2_s": {"300 K": 13, "600 K": 28, "900 K": 37}, "doping_at_that_power_factor_per_cm3": {"300 K": 3e+20, "600 K": 6e+20, "900 K": 9e+20}, "seebeck_coefficient_at_that_power_factor_microvolt_per_K": {"300 K": 145, "600 K": 166, "900 K": 179}, "gap_of_these_bands_eV": 1.58}, "ground_state": {"method": "r²SCAN+rVV10", "program": "dft", "energy_above_hull_meV_per_atom": 0, "magnetic_order": "none"}, "notes_on_the_results": {"notes": ["The bands are r²SCAN's, corrected by a fit to HSE06's own levels at 36 k-points. Near the edges the fit misses a point that is left out of it by about 7 meV, on average.", "The bands have a gap of 1.58 eV, against a gap of 1.24 eV in r²SCAN with spin–orbit coupling.", "Within 0.3 eV of their top, the valence bands have maxima at the zone-boundary point k = (0, 1, 0) (one valley), at a point near k = (0.22, 0.98, 0.27) (4 valleys, 0.05 eV lower), at the zone-boundary point k = (0, 1, 0) (one valley, 0.12 eV lower) and at Γ (one valley, 0.29 eV lower). Here k is in the reciprocal axes of the conventional cell. Valleys with a barrier of under 15 meV between them count as one. Where two bands cross, the interpolation can make the crossing look like a valley.", "The sums count the calculated bands' states within 1.2 eV of the band edges, with BoltzTraP2's limit on the Fermi function's argument (fd._FD_XMAX) set to 60. For the second set, our script finds the mean squared velocity at each energy in bins of 0.005 meV, on up to eight randomly shifted k-meshes.", "BoltzTraP2 interpolated the bands from 303 k-points that symmetry leaves distinct, and misses further points near the edges by about 2 meV. The crystal's lattice planes lie up to 8.3 Å apart, so each k-point near a band edge was put on a line of 16 across the zone, at right angles to those planes. As a check, the sums were repeated with lines of half as many, and with a Fourier series that is smoother from one line to the next, each time with other random shifts. That changes the given tables of Seebeck coefficients and conductivities by 3% or less, with a coefficient's size taken as at least 86 μV/K and at most 500.", "The undoped values hang on the gap, and the coefficient above all on the assumption that electrons and holes have the same relaxation time. At 900 K they hold only for a perfect crystal, since a real one's defects can outnumber so few carriers. At 300 and 600 K so few carriers cross the gap that they aren't given."]}, "run_times": {"this_property": ["r²SCAN single point, 2 runs (14 atoms): 9 s (24 k-points) and 15 s (96 k-points) on 4 vCPUs (AMD EPYC).", "r²SCAN single point with band energies (14 atoms, 24 k-points, bands at 51 k-points): 11 s on 16 vCPUs (AMD EPYC).", "r²SCAN single point with band energies (14 atoms, 24 k-points, bands at 11 k-points): 11 s on 4 vCPUs (AMD EPYC).", "r²SCAN+SOC single point with band energies, 6 runs (14 atoms, 24 k-points): from 12 s (bands at 6 k-points) to 2.7 min (bands at 96 k-points) on 16 vCPUs, summing to 5.8 min.", "Gaussian-process model of a hybrid's correction to the bands, 3 runs: 2 s each on 4 vCPUs (AMD EPYC), summing to 6 s.", "HSE06+SOC single point with band energies, 2 runs (14 atoms, 15 k-points, light settings): 1.8 min (bands at 12 k-points) and 2.8 min (bands at 18 k-points) on 32 vCPUs (AMD EPYC).", "BoltzTraP2, band interpolation and Boltzmann transport, 3 runs (14 atoms, 16 bands): from 12 s to 13 s (both of those: 303 irreducible k-points) on 4 vCPUs (AMD EPYC), summing to 38 s.", "BoltzTraP2, band interpolation and search for valleys (14 atoms, 16 bands, 117 irreducible k-points): 3 s on 4 vCPUs (AMD EPYC).", "Together these used 4.1 vCPU-hours."]}}